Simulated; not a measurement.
{"formula": "AgCoIrF6", "space_group": "P-31c", "property": "altermagnetism and spin splitting", "method": {"name": "r²SCAN+U (U = 2.3 eV on Co)", "program": "dft", "known_error": "Its classing of a given order agreed with a second analysis for all 137 antiferromagnets in our tests, so it is as sure as the calculated order and structure."}, "notes": ["These values belong to the calculated collinear order, which may well not be the real one, and another order would have others.", "The values leave out spin–orbit coupling.", "The remaining notes are on the crystal's structure and ground state.", "In our tests on five chlorides and bromides, the gap in r²SCAN with a U was up to 1.5 eV too narrow. We have tested no fluoride, whose gap may be several eV too narrow.", "With spin–orbit coupling a gap in r²SCAN+U is usually too narrow, so it needn't be nearer the real one than the gap without.", "r²SCAN+U can choose the wrong magnetic order, or give one to a crystal that really has none."], "caution": "The crystal's structure or ground state is in some doubt; see the notes after the results.", "structure": {"cell": {"a": 5.429, "c": 10.118}, "sites": [["Ag", "2b", 0, 0, 0], ["Co", "2c", "1/3", "2/3", 0.25], ["Ir", "2d", "2/3", "1/3", 0.25], ["F", "12i", 0.005, 0.3572, 0.6478]], "relaxed_in": "r²SCAN+U (U = 2.3 eV on Co)", "starting_structure": "a calculated one from the Alexandria database"}, "values": {"is_altermagnet": false, "largest_spin_moment_within_a_sphere_μB": 2.65}, "ground_state": {"method": "r²SCAN+U", "program": "dft", "energy_above_hull_meV_per_atom": 53, "magnetic_order": "antiferromagnetic", "kind_of_order_is_decided_in_this_method": false}, "notes_on_the_results": {"notes": ["In the calculated order, spins are parallel out to 5.43 Å, and opposed in all of the Co–Co pairs at 5.95 Å and in all at 8.06 Å. The real crystal's pattern can be another.", "It isn't an altermagnet, since an inversion takes one spin's atoms to the other's, which makes the two spins' bands the same at every k-point. None of the orders that were searched is one.", "The remaining notes are on the crystal's structure and ground state.", "The magnetic order is undecided, since the lowest states are too close to rank with confidence.", "The gap depends on the order: in r²SCAN+U and on the same k-points, another state, with a net moment of 3.0 μB per formula unit, has a gap that is 0.07 eV narrower."]}}